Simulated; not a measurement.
{"material": "amorphous SiO₂/largely crystalline HfO₂ with an oxide layer of 75% Nd and 25% In", "family": "dipole layers between amorphous silica and largely crystalline hafnia", "design": {"dopant": "In", "codopant": "Nd", "share": 75}, "added_cations_1e14_per_cm2": {"In": 1.81, "Nd": 5.44}, "method": "Learned potentials made this structure. NEP89 quenched the two films, and PET-MAD relaxed them, and then, with every mass set to 25 u, melted the middle of the stack at 5000 K, held it at 3200 K for 4.5 ps, cooled it to 1400 K in 9 ps and then to 100 K, and relaxed it. r²SCAN in our DFT code at 500 eV (PAW, Γ point, dipole correction) then relaxed it for up to 12 steps, towards 0.12 eV/Å. Atoms tagged 0 stayed where the potentials put them, and those tagged 2 moved as one body. The undoped stacks' and crystalline oxides' values were calculated beforehand in our DFT code, with the same PAW files. A threshold shift is the vacuum step of a blank, which is the same stack with a layer of HfO₂, less this stack's. The learned potential is poor for open 4f shells, so it melted La in place of Nd, and only the DFT relaxation tells the two apart. There Nd is trivalent, with its 4f electrons held in the core, so their levels are left out of the gap.", "check_against_measurements": "This method missed its check: for six elements, differences between mean shifts were 0.32 V off, where 0.25 was allowed and predicting no change gives 0.44. That supports a large change's direction, and not its size. The other quantities are unchecked. No measured shift was compared for In. No measured shift was compared for Nd.", "limits": "There is no silicon channel, gate metal or fixed charge, and the layer was put at the interface by hand. The potentials have no explicit long-range electrostatics. PET-MAD's energies favour large dipoles more than r²SCAN's do, so it probably exaggerates differences between layers. The slab's free faces can set its gap. The melt's height is fixed by an assumed volume for each oxide, which the added thickness mostly repeats.", "note": "This is one small glass. Its step scatters from glass to glass by 0.6 to 1.2 V, depending on the layer, so only the mean of many is a prediction. A state's shares are as our DFT code divides it among the atoms, and another division would give other shares.", "caution": "Some of these results are doubtful; see the notes after them.", "zero_of_the_shifts": "The blank only adds HfO₂ to HfO₂, which should shift nothing, yet its vacuum step lies 0.26 ± 0.05 V from that of the stack with no layer, for an unknown cause. So the zero of these shifts is unsure by about that much, and those from the blank were mostly more negative than the measured ones.", "threshold_shift_of_all_cells_V": {"mean": -0.506, "standard_error": 0.07, "cells": 128, "mean_from_the_stack_with_no_layer": -0.242}, "r2SCAN": {"vacuum_step_hafnia_less_silica_eV": -1.859, "slab_gap_eV": 3.558, "highest_filled_state_shares": {"O": 0.95, "Si": 0.03, "Hf": 0.0, "Nd": 0.01, "In": 0.0}, "lowest_empty_state_shares": {"O": 0.46, "Si": 0.0, "Hf": 0.53, "Nd": 0.01, "In": 0.0}, "threshold_shift_V": 0.069, "largest_force_left_eV_per_angstrom": 0.108, "dopants": {"In": {"effective_coordination_number": 4.66, "oxygen_bond_angstrom": 2.123, "share_of_its_oxygens_on_Si": 0.3, "share_of_its_oxygens_on_Hf": 0.7}, "Nd": {"effective_coordination_number": 5.57, "oxygen_bond_angstrom": 2.415, "share_of_its_oxygens_on_Si": 0.37, "share_of_its_oxygens_on_Hf": 0.63}}, "Si_O_Si_bridges": 42, "oxygens_on_one_Si": 12, "O_O_bonds": 0}, "structure_from_the_learned_potentials": {"cell_angstrom": [10.5, 10.5, 29.0], "elements": "O O Si O Si O Si O O O O Si O Si O O Si O O O O O O Si O O O O Si O O O Si Si Si O O Si O O Si O Si O O Si Si O O Si O Si Si O Si Si O O O O O O O O O O O Si O O Si Si Hf O O Hf O Hf Hf O O O O O O Hf O Hf O O O O O Hf Hf O Hf Hf O O Hf Hf O O Hf Hf Hf O O Hf O Hf O O O O O O Hf Hf O O O Hf O Hf O O O O O O O O O O O O Hf O O O Hf Hf Nd O In O O O O In Nd O O O Nd Nd O O Nd O Nd O", "tags": "11100011000100101010111111001111011110100100110001010000101110011011010122222211221222221121222212211121121121211122221212121121112111112112112111111111111111111111", "positions_angstrom": [[6.38, 5.41, 10.28], [3.839, 5.548, 9.583], [0.538, 6.164, 10.622], [10.055, 2.446, 8.806], [4.059, 4.326, 5.856], [10.076, 6.903, 7.647], [2.974, 6.388, 12.594], [9.022, 9.217, 11.682], [9.13, 8.247, 5.769], [6.52, 6.773, 7.61], [8.006, 0.011, 5.701], [5.046, 6.356, 10.296], [5.602, 4.932, 5.79], [1.937, 6.441, 5.548], [1.136, 7.339, 9.626], [5.473, 0.71, 6.438], [5.206, 0.613, 11.344], [7.048, 4.171, 7.842], [3.291, 5.259, 13.697], [9.766, 10.467, 7.554], [8.899, 0.639, 10.096], [5.459, 7.788, 9.653], [4.453, 0.777, 9.91], [3.038, 1.36, 9.341], [5.265, 3.362, 9.274], [8.07, 3.516, 10.144], [3.003, 5.303, 5.01], [2.064, 6.485, 7.173], [8.15, 0.068, 11.398], [6.767, 2.299, 14.687], [2.8, 3.007, 9.53], [4.334, 10.121, 12.321], [3.913, 1.186, 6.282], [8.46, 7.742, 11.274], [6.727, 4.055, 9.416], [4.49, 6.506, 11.825], [10.462, 4.884, 9.814], [9.46, 9.825, 6.064], [5.495, 2.072, 11.93], [7.665, 1.368, 7.895], [1.809, 9.397, 5.805], [8.05, 7.788, 9.682], [6.841, 5.403, 6.787], [6.835, 9.361, 7.814], [7.396, 7.328, 12.39], [9.723, 3.439, 10.075], [6.793, 7.977, 8.669], [0.389, 10.054, 5.28], [3.007, 0.001, 5.572], [8.138, 1.593, 14.21], [3.948, 2.685, 5.563], [3.83, 4.074, 8.888], [1.074, 7.456, 8.008], [0.328, 6.162, 5.243], [9.141, 1.09, 8.57], [9.542, 6.713, 6.121], [1.749, 5.878, 11.648], [3.537, 4.511, 7.336], [8.044, 0.965, 12.709], [6.597, 10.229, 11.051], [9.788, 6.772, 11.498], [3.166, 1.264, 7.728], [1.465, 8.93, 7.368], [10.234, 3.019, 11.532], [2.819, 7.89, 13.116], [2.218, 7.992, 5.043], [0.366, 0.771, 12.749], [2.22, 2.492, 14.94], [8.254, 5.712, 6.007], [1.892, 0.528, 10.068], [6.946, 0.243, 6.944], [0.101, 2.329, 12.967], [9.842, 8.778, 23.553], [2.838, 2.28, 21.984], [8.087, 4.684, 23.98], [8.091, 0.87, 22.465], [9.837, 2.283, 21.981], [4.589, 0.87, 22.468], [9.339, 8.13, 19.967], [0.582, 8.674, 19.24], [2.839, 7.528, 21.968], [1.09, 9.922, 23.985], [10.002, 0.844, 18.074], [8.093, 9.927, 23.986], [9.841, 5.001, 22.165], [6.341, 8.779, 23.557], [6.339, 10.255, 22.176], [1.092, 6.116, 22.448], [2.127, 3.585, 16.138], [3.854, 3.714, 19.574], [4.587, 9.926, 23.99], [2.669, 6.27, 17.747], [9.845, 7.529, 21.965], [2.841, 3.534, 23.566], [6.34, 3.537, 23.561], [8.088, 2.241, 23.937], [6.411, 0.141, 19.489], [9.839, 3.535, 23.563], [9.842, 10.255, 22.169], [6.862, 10.285, 17.6], [2.81, 1.898, 19.744], [4.452, 8.487, 17.0], [4.592, 2.239, 23.941], [9.1, 7.503, 18.035], [6.182, 7.203, 19.635], [1.09, 0.869, 22.463], [5.822, 3.594, 19.856], [1.198, 0.785, 20.386], [1.09, 7.48, 23.924], [8.739, 5.296, 18.401], [1.091, 4.678, 23.981], [9.883, 1.932, 19.672], [3.014, 0.976, 18.033], [4.559, 0.859, 20.387], [6.34, 5.002, 22.16], [8.093, 7.486, 23.919], [6.336, 2.281, 21.981], [2.842, 4.999, 22.167], [1.986, 5.013, 19.149], [8.091, 6.119, 22.446], [5.01, 4.077, 16.261], [4.592, 4.683, 23.982], [8.196, 6.376, 20.24], [2.84, 8.777, 23.556], [4.937, 9.723, 15.601], [6.088, 5.652, 16.321], [1.086, 2.236, 23.938], [4.598, 6.329, 20.37], [8.475, 0.418, 15.252], [8.113, 5.275, 16.511], [6.342, 7.532, 21.967], [0.227, 5.488, 18.158], [1.187, 3.164, 19.421], [7.733, 8.09, 15.267], [4.939, 8.932, 19.153], [8.118, 0.96, 20.342], [4.594, 7.485, 23.919], [0.787, 6.53, 15.54], [8.416, 9.448, 16.514], [2.84, 10.253, 22.172], [8.79, 3.529, 19.237], [6.508, 5.096, 18.791], [4.591, 6.118, 22.446], [0.733, 7.436, 17.291], [1.888, 9.908, 12.012], [7.526, 8.916, 19.914], [1.216, 0.181, 17.085], [10.406, 9.1, 16.427], [3.796, 2.292, 14.521], [9.351, 2.683, 14.002], [6.094, 2.119, 18.682], [2.681, 5.51, 15.697], [8.756, 6.294, 14.386], [1.408, 3.043, 13.607], [6.559, 5.639, 14.37], [1.664, 1.034, 15.325], [5.408, 8.326, 13.638], [5.27, 3.716, 13.419], [1.302, 6.284, 20.407], [2.465, 8.799, 17.372], [5.13, 1.652, 16.388], [4.447, 6.97, 15.645], [2.698, 8.759, 19.992], [6.057, 7.299, 17.618]]}, "structure_after_r2SCAN": {"cell_angstrom": [10.5, 10.5, 29.0], "elements": "O O Si O Si O Si O O O O Si O Si O O Si O O O O O O Si O O O O Si O O O Si Si Si O O Si O O Si O Si O O Si Si O O Si O Si Si O Si Si O O O O O O O O O O O Si O O Si Si Hf O O Hf O Hf Hf O O O O O O Hf O Hf O O O O O Hf Hf O Hf Hf O O Hf Hf O O Hf Hf Hf O O Hf O Hf O O O O O O Hf Hf O O O Hf O Hf O O O O O O O O O O O O Hf O O O Hf Hf Nd O In O O O O In Nd O O O Nd Nd O O Nd O Nd O", "tags": "11100011000100101010111111001111011110100100110001010000101110011011010122222211221222221121222212211121121121211122221212121121112111112112112111111111111111111111", "positions_angstrom": [[6.346, 5.418, 10.27], [3.821, 5.535, 9.58], [0.481, 6.155, 10.56], [10.055, 2.446, 8.806], [4.059, 4.326, 5.856], [10.076, 6.903, 7.647], [2.88, 6.411, 12.453], [9.014, 9.189, 11.692], [9.13, 8.247, 5.769], [6.52, 6.773, 7.61], [8.006, 0.011, 5.701], [5.021, 6.374, 10.264], [5.602, 4.932, 5.79], [1.937, 6.441, 5.548], [1.098, 7.354, 9.62], [5.473, 0.71, 6.438], [5.243, 0.567, 11.286], [7.048, 4.171, 7.842], [3.246, 5.23, 13.503], [9.766, 10.467, 7.554], [8.936, 0.612, 10.082], [5.451, 7.799, 9.626], [4.509, 0.737, 9.848], [3.07, 1.326, 9.348], [5.254, 3.358, 9.258], [8.045, 3.516, 10.133], [3.003, 5.303, 5.01], [2.064, 6.485, 7.173], [8.172, 0.045, 11.364], [6.666, 2.232, 14.594], [2.81, 2.974, 9.543], [4.406, 10.064, 12.289], [3.913, 1.186, 6.282], [8.453, 7.739, 11.23], [6.705, 4.059, 9.411], [4.409, 6.64, 11.756], [10.393, 4.921, 9.698], [9.46, 9.825, 6.064], [5.466, 2.031, 11.882], [7.665, 1.368, 7.895], [1.809, 9.397, 5.805], [8.072, 7.786, 9.644], [6.841, 5.403, 6.787], [6.835, 9.361, 7.814], [7.348, 7.316, 12.296], [9.694, 3.477, 10.028], [6.793, 7.977, 8.669], [0.389, 10.054, 5.28], [3.007, 0.001, 5.572], [8.079, 1.623, 14.116], [3.948, 2.685, 5.563], [3.816, 4.056, 8.885], [1.074, 7.456, 8.008], [0.328, 6.162, 5.243], [9.141, 1.09, 8.57], [9.542, 6.713, 6.121], [1.702, 5.781, 11.532], [3.537, 4.511, 7.336], [8.011, 0.979, 12.636], [6.631, 10.199, 10.979], [9.738, 6.721, 11.482], [3.166, 1.264, 7.728], [1.465, 8.93, 7.368], [10.213, 3.162, 11.509], [2.567, 7.876, 12.99], [2.218, 7.992, 5.043], [0.302, 0.862, 12.654], [2.081, 2.44, 14.916], [8.254, 5.712, 6.007], [1.976, 0.488, 10.144], [6.946, 0.243, 6.944], [0.031, 2.401, 12.912], [9.724, 8.443, 23.225], [2.72, 1.946, 21.656], [7.969, 4.35, 23.651], [7.973, 0.535, 22.136], [9.718, 1.948, 21.653], [4.471, 0.535, 22.139], [9.184, 7.873, 19.681], [0.475, 8.293, 19.023], [2.72, 7.193, 21.64], [0.972, 9.587, 23.657], [9.769, 0.435, 17.83], [7.975, 9.592, 23.657], [9.722, 4.666, 21.837], [6.223, 8.444, 23.229], [6.221, 9.92, 21.847], [0.974, 5.781, 22.119], [2.029, 3.535, 16.137], [3.6, 3.51, 19.174], [4.469, 9.591, 23.662], [2.488, 6.151, 17.422], [9.727, 7.194, 21.637], [2.722, 3.199, 23.238], [6.221, 3.202, 23.233], [7.97, 1.906, 23.608], [6.25, -0.009, 19.255], [9.72, 3.2, 23.235], [9.723, 9.92, 21.841], [6.672, 10.201, 17.371], [2.703, 1.662, 19.407], [4.306, 8.352, 16.754], [4.473, 1.904, 23.613], [8.974, 7.293, 17.759], [6.079, 6.999, 19.293], [0.972, 0.534, 22.135], [5.553, 3.669, 19.544], [1.147, 0.422, 20.036], [0.972, 7.145, 23.595], [8.608, 5.053, 18.028], [0.972, 4.344, 23.653], [9.731, 1.675, 19.345], [2.975, 0.815, 17.672], [4.322, 0.454, 20.077], [6.222, 4.667, 21.831], [7.975, 7.151, 23.59], [6.217, 1.946, 21.652], [2.724, 4.664, 21.839], [1.775, 4.676, 18.636], [7.973, 5.784, 22.117], [4.937, 3.935, 15.961], [4.473, 4.348, 23.653], [8.065, 6.098, 19.908], [2.722, 8.442, 23.227], [4.794, 9.649, 15.425], [5.972, 5.536, 16.027], [0.968, 1.901, 23.61], [4.696, 5.757, 20.046], [8.451, 0.458, 15.164], [8.013, 5.18, 16.151], [6.224, 7.197, 21.638], [0.056, 5.251, 17.724], [1.005, 2.804, 19.053], [7.6, 8.136, 15.038], [4.746, 8.604, 18.942], [7.994, 0.696, 20.044], [4.476, 7.15, 23.59], [0.538, 6.392, 15.224], [8.345, 9.438, 16.325], [2.722, 9.918, 21.844], [8.694, 3.248, 18.801], [6.411, 4.914, 18.312], [4.472, 5.783, 22.118], [0.572, 7.268, 17.027], [2.012, 10.057, 12.171], [7.375, 8.686, 19.602], [1.103, -0.02, 16.852], [10.297, 8.924, 16.134], [3.622, 2.138, 14.468], [9.254, 2.749, 13.926], [5.829, 1.997, 18.562], [2.449, 5.43, 15.388], [8.655, 6.298, 14.158], [1.311, 3.124, 13.622], [6.413, 5.549, 14.087], [1.39, 1.019, 15.179], [5.431, 8.227, 13.529], [5.113, 3.604, 13.405], [1.177, 5.775, 20.075], [2.311, 8.673, 17.174], [5.085, 1.498, 16.23], [4.347, 6.902, 15.378], [2.549, 8.701, 19.73], [5.967, 7.193, 17.311]]}, "notes_on_the_results": {"known_limit": "Where our DFT code holds a lanthanide's 4f shell in the core, it uses pslibrary's PAW files with an added f projector. That projector was set by agreement with VASP, so a repeat in VASP isn't wholly independent. "}, "run_times": ["melt and quench of 2 cells with the learned potential PET-MAD, 64 runs (164 atoms): 2,383 to 6,488 s each on 4 vCPUs (AMD EPYC, Intel Xeon).", "r²SCAN relaxation in our DFT code, 128 runs (164 atoms): 178 to 1,226 s each on 16 vCPUs (AMD EPYC, Intel Xeon).", "HSE06 single point in our DFT code, 4 runs (164 atoms): 500 to 1,017 s each on 16 vCPUs (AMD EPYC, Intel Xeon)."]}